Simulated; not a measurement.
{"property": "capture of carriers at a defect's level", "host": "monoclinic HfO₂", "formula": "HfO2", "space_group": "P2_1/c", "defect": "Ir on a site of Hf", "symbol": "Ir_Hf", "level": "(0/-1)", "series": ["Capture at the levels of Ir_Hf in monoclinic HfO₂", "Capture at the (0/-1) level of Ir_Hf in monoclinic HfO₂, alone and with a neighbouring defect", "Capture at the (0/-1) level of defects on a site of Hf in monoclinic HfO₂", "Capture at the (0/-1) level of Ir on a cation's site, in several hosts"], "method": "Every value is calculated by DFT, and not measured, in our plane-wave PAW DFT code. Each is under its method's name: the screened hybrid HSE06; DD-r²SCAN, which is r²SCAN with a share of 1/ε∞ = 0.22 of unscreened exact exchange; the middle-range hybrid HISS; or plain r²SCAN, whose gap is too narrow. The cell has 144 sites, on r²SCAN's lattice, with one mean-value k-point and smooth cutoffs centred on 510 eV (HSE06 and HISS) and 570 eV (DD-r²SCAN and r²SCAN). Each charge's start came from a search of many sites, shapes and spins in r²SCAN and HSE06. HSE06 relaxed those starts. To find two states that a downhill path joins, one charge's structure is then given the other charge and relaxed. Each method relaxed both states at those spins, and followed each along the line through the minima, with closed shells kept unpolarised. Lower electronic states were searched for at both minima's structures, and not at the other points. The points take a looser SCF tolerance than the default, which moved a test's energy by under 0.2 meV. Where the carrier leaves its orbital on the defect, the difference of the two curves is extended as a straight line. Levels have Kumagai and Oba's correction (Phys. Rev. B 89, 195205), and count from that method's own band edges. The ions beyond the cell are added, as a second vibration that a point charge displaces, to the relaxation energies, Huang–Rhys factors, light, barriers and cross-sections. Cross-sections follow Alkauskas, Yan and Van de Walle (Phys. Rev. B 90, 075202), on each method's anharmonic curves. All take HSE06's electron–phonon coupling with the bands within 26 meV of the edge, uncorrected for the cell's charge, and a point charge's Sommerfeld factor at HSE06's harmonic mean mass. That analysis is by our own code. There is no spin–orbit coupling, dispersion term, vibrational entropy or narrowing of the gap by vibrations.", "lab_check": {"result": "This kind missed most of the marks that were set before it was compared with measurements. Only its levels passed. The figures are HSE06's, mostly for Si, Ge and GaN, and no gate oxide or silicon nitride was checked.", "levels": "Passed in HSE06 and DD-r²SCAN, and missed in the other two. 55 of 57 were found, and missed by 0.13 eV on average (10% of the gap), and by up to 0.67. DD-r²SCAN's missed by 0.13, HISS's by 0.18 and r²SCAN's by 0.28. Differences within a host missed by 0.14 eV, which is 90% of their mean size, though those over 0.2 eV had the right sign in 93% of pairs. The only three in oxides (Ga₂O₃ and ZnO) were all about 0.4 eV too shallow (34 to 71% of their depth). HSE06's gaps of GaN and AlN are 8% too narrow, and the other hybrids' 5 to 16% too wide. Oxides' gaps may be further off.", "relaxation_energies": "Missed. 20 were too large by 0.17 eV on average (53% of the measured mean), as an offset and not a factor, and the other hybrids' were larger still. In GaN about 0.07 eV of that comes from how the measured ones are defined. Changes within a host were good to 28%, and those over 0.1 eV had the right sign in 96% of pairs. Ten phonon energies were 37% too low, largely as they leave out the ions beyond the cell.", "light": "Missed. All 16 energies were too low, by 0.45 eV on average (17%; DD-r²SCAN's missed by 12% and HISS's by 11%) and by up to 1.3 in ZnO, though changes over 0.2 eV within a host all had the right sign. Ten widths in GaN were within 11% on average, but their order was unreliable.", "cross_sections": "Missed badly. 30 of 44 got a value. The 16 that release under three times their relaxation energy were off by a median factor of 10, and by up to 10⁵. The other 14 were off by a median factor of about 6,000, and by up to 10¹⁰ or more, nearly all too low, as were all 7 at attractive centres.", "barriers": "Missed. The cross-sections' own had a value for only 11, which missed by 0.02 eV on average, or as much as their size. Of the 16 classical barriers on the curves, 8 were under 0.1 eV, and the rest were 0.12 to 2.3 eV. So a high barrier or a small cross-section here doesn't show that the real capture is slow."}, "known_error": "A random sample, of 69 levels of 25 defects, was repeated in HSE06 in a cell about twice as large, at one k-point. In gaps over 2 eV the levels moved by 0.3% of the gap on average, the relaxation energies by 1.5% of their mean and the barriers by 5% of theirs. In narrower gaps those were 1.3%, 7% and 27%, the last mostly in a few cases. Cross-sections typically moved under twofold, but at worst by over 10⁵ (in Ge). By the later, fuller set of those repeats, about one in nine distances between the minima, and one in seven Huang–Rhys factors, moved by 10% or more. Searching 26 crossings in all coordinates changed their barriers by about 20% of their mean, and lowered 5 by over 0.1 eV. In a small cell, VASP's HSE06 repeated 172 sums of the two relaxation energies to 0.3% of their mean in the wider gaps, and to 0.5% in the narrower. In one more it ended in another electronic state, and was 55% higher. A barrier that rests on an extended curve is rough. Searching 47 defects again, with three times the random moves, found a state that was over 0.1 eV lower at 5 of their 154 stable charges (3%), all in oxides.", "definitions": "Q is the mass-weighted distance along the straight line from the higher charge's minimum (x = 0) to the lower's (x = 1). A charge's relaxation energy is its energy at the other's structure above its own minimum. Its phonon energy is from the cell's curvature along Q about that minimum, and its Huang–Rhys factor counts the phonons in its relaxation. A barrier on the curves is the least classical energy at which the two states meet, with the carrier at its band's edge. Tunnelling or a crossing off the line can make a real activation energy far lower, and a repulsive centre's field adds to it. Marcus's is (released − λ)²/4λ, for the mean relaxation energy λ, where the two are within twofold. A capture is inverted if it releases more than the final charge's relaxation energy. Light's energies are vertical ones, between the level and that band's edge. They're given where they lie in the gap and both charges keep the carrier on the defect, and don't show that it glows. A width is at half height, for a Gaussian. It takes one vibration along the line for all those in the cell, and so is narrower than they would give wherever soft and stiff ones both take part. A cross-section is for direct capture by many phonons alone, into one final structure, and is the coefficient over √(3kT/m), with the density-of-states mass. It leaves out capture through excited or hydrogen-like states, other vibrations, Auger capture and light, so a real one can be far larger. The carrier is taken to be in its band, though many oxides trap holes by themselves. A host's atom between the sites, with an empty site beside it, has sometimes just swung aside by about 1 Å, with its bonds whole. A small v is a vacancy.", "notes_with_values_in_HSE06_unless_they_name_another_method": ["In this host HSE06 traps a hole with no defect, about 0.11 eV from its band's edge. So a defect binds one only by as much as its level is deeper than that."], "band_gap_eV": {"HSE06": 5.72, "DD-r²SCAN": 6.58, "HISS": 6.58, "r²SCAN": 4.59}, "level_above_valence_band_eV": {"HSE06": 2.61, "DD-r²SCAN": 3.03, "HISS": 3.11, "r²SCAN": 2.01}, "distance_between_the_minima_u½Å": {"HSE06": 1.8, "DD-r²SCAN": 1.75, "HISS": 1.65, "r²SCAN": 1.98}, "longest_move_of_an_atom_Å": {"HSE06": 0.12, "DD-r²SCAN": 0.12, "HISS": 0.1, "r²SCAN": 0.14}, "part_of_each_relaxation_energy_from_ions_beyond_the_cell_eV": 0.28, "states": [{"charge": 0, "net_spin_μB": 1, "structure_in_HSE06": "One Ir lies on a 7-fold site of Hf, with 6 O at 1.94 to 2.13 Å.", "relaxation_energy_eV": {"HSE06": 0.85, "DD-r²SCAN": 0.87, "HISS": 0.91, "r²SCAN": 0.8}, "phonon_energy_meV": {"HSE06": 39, "DD-r²SCAN": 41, "HISS": 45, "r²SCAN": 34}, "Huang_Rhys_factor": {"HSE06": 18.0, "DD-r²SCAN": 18.0, "HISS": 17.0, "r²SCAN": 19.0}}, {"charge": -1, "net_spin_μB": 0, "structure_in_HSE06": "One Ir lies 0.30 Å from a 7-fold site of Hf, with 6 O at 1.99 to 2.21 Å.", "relaxation_energy_eV": {"HSE06": 0.88, "DD-r²SCAN": 0.9, "HISS": 0.93, "r²SCAN": 0.84}, "phonon_energy_meV": {"HSE06": 38, "DD-r²SCAN": 40, "HISS": 44, "r²SCAN": 34}, "Huang_Rhys_factor": {"HSE06": 19.0, "DD-r²SCAN": 19.0, "HISS": 18.0, "r²SCAN": 20.0}}], "electron_capture": {"reaction": "Ir_Hf(0) + e⁻ → Ir_Hf(-1)", "centre": "neutral", "energy_released_eV": {"HSE06": 3.11, "DD-r²SCAN": 3.55, "HISS": 3.47, "r²SCAN": 2.57}, "Marcus's_barrier_eV": {"HSE06": 1.46, "DD-r²SCAN": 2.0, "HISS": 1.77, "r²SCAN": 0.94}, "emitted_light_eV": {"HSE06": 2.24, "DD-r²SCAN": 2.65, "HISS": 2.55, "r²SCAN": 1.74}, "its_width_at_0_K_eV": {"HSE06": 0.51, "DD-r²SCAN": 0.52, "HISS": 0.54, "r²SCAN": 0.49}, "absorbed_light_that_frees_the_carrier_eV": {"HSE06": 3.96, "DD-r²SCAN": 4.42, "HISS": 4.38, "r²SCAN": 3.37}, "doubts_on_the_cross_section": "In HSE06 the capture releases over three times its relaxation energy, where one vibration gives far too little, and other routes usually take over.", "direct_multiphonon_cross_section_at_300_K_cm²": {"HSE06": "under 1e-24", "DD-r²SCAN": "under 1e-24", "HISS": "under 1e-24", "r²SCAN": 3.3e-23}, "in_HSE06": {"coupling_eV_per_u½Å": 0.0085, "coupling_taken_at": "Ir_Hf(-1)", "Sommerfeld_factor_at_300_K": 1.0}}, "hole_capture": {"reaction": "Ir_Hf(-1) + h⁺ → Ir_Hf(0)", "centre": "attractive", "energy_released_eV": {"HSE06": 2.61, "DD-r²SCAN": 3.03, "HISS": 3.11, "r²SCAN": 2.01}, "barrier_rests_on_an_extended_curve_in": "HSE06, DD-r²SCAN, HISS and r²SCAN", "Marcus's_barrier_eV": {"HSE06": 0.88, "DD-r²SCAN": 1.31, "HISS": 1.3, "r²SCAN": 0.43}, "emitted_light_eV": {"HSE06": 1.76, "DD-r²SCAN": 2.16, "HISS": 2.19, "r²SCAN": 1.21}, "its_width_at_0_K_eV": {"HSE06": 0.5, "DD-r²SCAN": 0.51, "HISS": 0.53, "r²SCAN": 0.47}, "absorbed_light_that_frees_the_carrier_eV": {"HSE06": 3.48, "DD-r²SCAN": 3.93, "HISS": 4.03, "r²SCAN": 2.85}, "doubts_on_the_cross_section": "In HSE06 the capture releases over three times its relaxation energy, where one vibration gives far too little, and other routes usually take over. An attractive centre often captures much faster through its hydrogen-like states.", "direct_multiphonon_cross_section_at_300_K_cm²": {"HSE06": 6.2e-24, "DD-r²SCAN": "under 1e-24", "HISS": "under 1e-24", "r²SCAN": 2.1e-20}, "in_HSE06": {"coupling_eV_per_u½Å": 0.0015, "coupling_taken_at": "Ir_Hf(0)", "Sommerfeld_factor_at_300_K": 15.0, "coefficient_at_300_K_cm³_per_s": 4.1e-17, "cross_section_cm²": {"150 K": 1.4e-24, "450 K": 5.2e-23}, "its_activation_energy_near_300_K_eV": 0.11}}, "agreement_between_methods": {"the_level_lies": {"in the gap's lower half": "HSE06, DD-r²SCAN, HISS and r²SCAN"}, "the_lower_barrier_on_the_curves_is": {"the hole's": "HSE06, DD-r²SCAN, HISS and r²SCAN"}, "the_electron's_capture_is": {"inverted": "HSE06, DD-r²SCAN, HISS and r²SCAN"}, "the_hole's_capture_is": {"inverted": "HSE06, DD-r²SCAN, HISS and r²SCAN"}, "range_of_λ_among_the_hybrids_as_percent_of_its_mean": 6}, "atoms_in_HSE06": {"orbital_that_takes_the_carrier": "By Löwdin's projections at x = 0.5 and one k-point, which can make like atoms differ, it has 73% on Ir1 (mostly d) and 7% on O1 (mostly p), and 0% on the half of the atoms that is furthest from the defect.", "bonds_and_near_distances_that_change_most_Å_from_0_to_-1": ["O6–Ir1 2.130 → 2.209", "O5–Ir1 2.085 → 2.156", "Hf2–O1 2.064 → 1.994", "O1–Ir1 1.939 → 1.993", "Hf1–O1 2.164 → 2.116", "O3–Ir1 2.044 → 2.090"], "columns": "atom | place at x = 0, in Å from the defect's middle | move to x = 1, in Å | moments at x = 0 and 1, in μB | Bader charges likewise", "nearest_atoms": ["Ir1 | 0.00 0.00 0.00 | 0.02 -0.03 0.07 | 0.74 0.00 | 1.88 1.50", "O1 | 1.65 -1.01 0.10 | 0.10 -0.01 -0.02 | 0.07 0.00 | -1.19 -1.24", "O2 | 0.73 0.79 1.65 | 0.01 0.01 0.09 | 0.02 0.00 | -1.20 -1.23", "O3 | 1.06 1.50 -0.90 | -0.01 0.03 0.02 | 0.01 0.00 | -1.24 -1.26", "O5 | -1.58 1.14 0.74 | -0.05 0.03 0.01 | 0.04 0.00 | -1.29 -1.33", "O6 | -0.69 -1.26 -1.57 | -0.03 -0.01 -0.03 | 0.02 0.00 | -1.30 -1.33", "O7 | -1.32 1.26 -1.96 | -0.06 0.06 -0.09 | 0.06 0.00 | -1.35 -1.36", "Hf1 | 2.45 -0.35 2.00 | -0.02 -0.01 -0.02 | 0.01 0.00 | 2.77 2.77", "Hf2 | 2.84 -2.52 -0.65 | 0.01 0.01 0.00 | 0.01 0.00 | 2.77 2.75"]}, "curves_in_HSE06": {"columns": "x | Q in u½Å | the cell's energy in eV above its own minimum, of Ir_Hf(0) | of Ir_Hf(-1). Brackets mark a point that the curve leaves out, as one charge's electrons are changing their state there or before it, and a dash one that wasn't obtained.", "points": ["-2.03 | -3.67 | 2.608 | 5.659", "-1.51 | -2.72 | 1.407 | 3.844", "-1.00 | -1.80 | 0.606 | 2.418", "-0.49 | -0.88 | 0.144 | 1.330", "0.00 | 0.00 | 0.000 | 0.591", "0.25 | 0.45 | 0.037 | 0.330", "0.50 | 0.90 | 0.145 | 0.146", "0.75 | 1.35 | 0.323 | 0.036", "1.00 | 1.80 | 0.569 | 0.000", "1.49 | 2.69 | 1.233 | 0.137", "2.03 | 3.66 | (2.162) | 0.595", "2.59 | 4.66 | – | 1.394", "3.18 | 5.73 | – | 2.594"]}, "host_crystal": {"primitive_cell_Å": ["5.1136 0.0000 -0.0068", "0.0000 5.1816 0.0000", "-0.8647 0.0000 5.2237"], "supercell_matrix": [[-1, 2, -1], [1, 2, 1], [2, -1, -1]], "nearest_image_Å": 12.4, "means_over_directions_in_r²SCAN": {"optical_permittivity": 4.55, "static_permittivity": 17.6, "mean_longitudinal_optical_phonon_meV": 83}, "masses_of_one_band_and_valley_in_HSE06": {"electron": {"density_of_states": 1.6, "harmonic_mean": 1.3}, "hole": {"density_of_states": 3.1, "harmonic_mean": 2.7}}}, "run_times": ["HSE06 relaxation and search for lower electronic states in our DFT code, 3 runs (144 atoms): 30 to 54 s each on one H200.", "HSE06 in our DFT code: both charges' relaxations, the points of both curves, and the searches for lower electronic states (144 atoms): 283 s on one H200.", "HSE06 relaxation of the perfect supercell, and band edges in the primitive cell, in our DFT code (144 atoms): 19 s on one H200.", "HSE06 electron–phonon couplings with the band edges in our DFT code (144 atoms): 168 s on one H200.", "DD-r²SCAN in our DFT code: both charges' relaxations, the points of both curves, and the searches for lower electronic states (144 atoms): 359 s on one H200.", "DD-r²SCAN relaxation of the perfect supercell, and band edges in the primitive cell, in our DFT code (144 atoms): 26 s on one H200.", "HISS in our DFT code: both charges' relaxations, the points of both curves, and the searches for lower electronic states (144 atoms): 393 s on one H200.", "HISS relaxation of the perfect supercell, and band edges in the primitive cell, in our DFT code (144 atoms): 49 s on one H200.", "r²SCAN in our DFT code: both charges' relaxations, the points of both curves, and the searches for lower electronic states (144 atoms): 1,199 s on 32 vCPUs (AMD EPYC).", "r²SCAN relaxation of the perfect supercell, and band edges in the primitive cell, in our DFT code (144 atoms): 21 s on 32 vCPUs (AMD EPYC)."]}